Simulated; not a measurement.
{"formula": "P2Br4", "space_group": "P-1", "property": "refractive index and optical absorption", "method": {"name": "r²SCAN+rVV10 by independent particles, moved to HSE06's gap, without excitons, local fields, phonons or spin–orbit coupling", "program": "dft", "known_error": "In our tests on three crystals of molecules or rare-gas atoms the refractive index was 6 to 9% too high, partly because their relaxed cells are denser than the measured ones."}, "notes": ["Local fields, which are strong in a molecule or a molecular ion, would lower the index most along its bonds, and can halve the birefringence.", "The onsets rest on HSE06's gap, which is too narrow in such crystals, and leave out excitons, which lower a real edge and so take back much of that error, or reverse it. In our two tests, that gap lay 0.3 and 0.4 eV above the measured edge of absorption.", "Coordinates of k are in the reciprocal axes of the conventional cell.", "The remaining notes are on the crystal's structure and ground state.", "In a crystal of molecules, the gap in r²SCAN+rVV10 was typically 35 to 45% narrower than by G₀W₀ in our tests."], "values": {"refractive_index_at_long_wavelengths": 2.08, "electronic_permittivity": 4.31, "refractive_index_at_589_nm": 2.16, "refractive_index_at_589_nm_by_polarisation": {"at 24° from a": 1.95, "at 37° from c": 2.19, "at 16° from b": 2.33}, "birefringence_at_long_wavelengths": 0.338, "birefringence_at_589_nm": 0.379, "abbe_number": 16, "onset_of_direct_absorption_at_1_per_μm_eV": 3.12, "onset_above_band_gap_eV": 0.22, "onset_of_direct_absorption_at_10_per_μm_eV": 4.57, "direct_absorption_at_589_nm_per_μm": 0, "efficiency_of_an_ideal_solar_cell_0.5_μm_thick_by_direct_absorption_percent": 3.7}, "structure": {"cell": {"a": 4.338, "b": 6.759, "c": 6.713, "alpha": 81.79, "beta": 78.8, "gamma": 72.41}, "sites": [["P", "2i", 0.1114, 0.4606, 0.1438], ["Br", "2i", 0.0268, 0.8387, 0.7727], ["Br", "2i", 0.3022, 0.3093, 0.6802]], "relaxed_in": "r²SCAN+rVV10", "starting_structure": "a calculated one, made by putting other elements into a structure from the Materials Project or the Crystallography Open Database and relaxing it with the learned potential PET-OMat"}, "ground_state": {"method": "r²SCAN+rVV10", "program": "dft", "energy_above_hull_meV_per_atom": 17, "magnetic_order": "none"}, "notes_on_the_results": {"notes": ["Every transition is moved up by 0.75 eV, which makes the least direct gap 2.97 eV, as in HSE06. The band gap in HSE06 is 2.90 eV, and without phonons nothing is absorbed between the two.", "The transition across r²SCAN+rVV10's least direct gap, at the zone-boundary point k = (0.5, 0.5, 0.5), is weak: its Kane energy 2|p|²/m is 0.20 eV, as a mean over polarisations. The first transition at that point whose mean Kane energy is 1 eV or more lies 2.22 eV higher.", "Some polarisation reaches 1 per μm at 3.00 eV, and at 3.32 eV all of them do, a spread of 0.33 eV. The first polarisation lies at 49° from a and the last at 35° from a, 66° apart.", "Up to 10 eV, the mean ε₂, smoothed by 0.1 eV, has peaks of 0.81 at 3.5 eV, 7.1 at 5.8 eV and 3.9 at 8.3 eV.", "Sunlight (AM1.5G) offers 2.4 mA/cm² above the band gap of 2.90 eV, of which a film 500 nm thick on a mirror, with no reflection at its front, absorbs 1.5 by direct transitions. With only the radiative loss of a perfect absorber with that gap, a film's efficiency would be 3.7%."]}, "run_times": {"this_property": ["HSE06 single point with band energies (6 atoms, 72 k-points, bands at 4 k-points): 17 s on 16 vCPUs (Intel Xeon).", "r²SCAN+rVV10 single point with independent-particle optics (6 atoms, 108 k-points, 52 bands, k·p interpolation between the k-points): 50 s on 4 vCPUs (Intel Xeon).", "r²SCAN+rVV10 single point with independent-particle optics (6 atoms, 108 k-points, 1 k-point for the optics, 13 empty bands): 30 s on 4 vCPUs (Intel Xeon).", "Together these used 9.9 vCPU-minutes."]}}